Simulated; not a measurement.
{"formula": "NiCu3", "space_group": "Pmmm", "property": "plasma frequency and Fermi velocity", "method": {"name": "r²SCAN", "program": "The DFT code and BoltzTraP2 26.3.1", "known_error": "In our tests on 28 metals, its plasma frequencies missed the measured ones by 13% in the median and were mostly too high, most of all in the magnets Fe and FeSn, at 1.7 and 2.6 times the measured."}, "notes": ["BoltzTraP2 interpolated the bands from 665 irreducible k-points. The sums over the Fermi surface are at 300 K, without spin–orbit coupling. The plasma frequency is Drude's, unscreened. All electrons are taken to have one mean free path λ, which isn't calculated. Correlations that make electrons heavier are left out."], "structure": {"cell": {"a": 2.513, "b": 3.518, "c": 5.034}, "sites": [["Ni", "1a", 0, 0, 0], ["Cu", "1c", 0, 0, 0.5], ["Cu", "2t", 0.5, 0.5, 0.2463]], "relaxed_in": "r²SCAN", "starting_structure": "a calculated one from the Alexandria database"}, "values": {"plasma_frequency_eV": 6.11, "rms_fermi_velocity_1e5_m_per_s": 5.84, "resistivity_times_mean_free_path_1e-16_ohm_m2": 8.25, "lowest_plasma_frequency_eV": 5.9, "highest_plasma_frequency_eV": 6.24, "resistivity_times_mean_free_path_along_best_axis_1e-16_ohm_m2": 7.39, "resistivity_times_mean_free_path_along_worst_axis_1e-16_ohm_m2": 9.0}, "ground_state": {"method": "r²SCAN", "program": "dft", "energy_above_hull_meV_per_atom": 29, "magnetic_order": "none"}, "notes_on_the_results": {"notes": ["The plasma frequency is 6.24 eV along b, 6.18 along a and 5.90 along c, with a root mean square of 6.11.", "The resistivity times λ is 7.39 × 10⁻¹⁶ Ω m² along a, 8.54 along b and 9.00 along c, with a harmonic mean of 8.25."]}, "run_times": {"this_property": ["r²SCAN single point with band energies, 3 runs (4 atoms, 1,008 k-points): from 10 s (bands at 272 k-points) to 15 s (bands at 665 k-points) on 4 vCPUs (AMD EPYC), summing to 38 s.", "BoltzTraP2, band interpolation and Boltzmann transport, 2 runs (4 atoms, 6 bands): 14 s (272 irreducible k-points) and 14 s (665 irreducible k-points) on 4 vCPUs (Intel Xeon).", "Together these used 4.4 vCPU-minutes."]}}